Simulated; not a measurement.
{"formula": "La3Co2Si3", "space_group": "P2_1/m", "property": "relaxed structure and formation energy", "method": {"name": "r²SCAN", "program": "dft", "known_error": "On magnetic metals in our tests, it missed measured formation enthalpies by 0.08 eV per atom and volumes by 2% on average. Its competing phases and elements may have used any of our builds. Put on one zero, their energies agreed within 0.13 meV per atom in nine of ten, but about one magnetic run in fifty ended in another state."}, "notes": ["A learned potential took the relaxation's first steps, and DFT finished it. No distortion of lower symmetry was looked for, except any that an order of spins or orbitals brings, so the crystal may be unstable against one.", "The hull is built from a list of measured and predicted phases of these elements, in the same method. Most of those were relaxed by a learned potential and then loosely by DFT, which in a few left the potential's cell as it was.", "In our tests the cohesive energies of 22 transition metals missed by 0.4 eV per atom on average, and a compound carries its elements' errors in proportion.", "The states at the Fermi level are averaged over about 0.1 eV.", "A label such as La1 counts that element's sites, in the structure's order.", "The formation energy is relative to double hcp La, ferromagnetic fcc Co (lower in r²SCAN than its usual form) and diamond Si.", "r²SCAN puts the magnetic metals Cr, Fe and Co too low in energy beside many of their compounds, so one that has been made can seem unstable, most of all where that element is among its competing phases. In our tests, the formation energies of CoSb, Co₂P, Zr₂Co, HfCo₂, FeGe, FeSi and Cr₃Si lay about 0.1 to 0.2 eV per atom above measured ones, but those of Pt's alloys with Cr or Fe (CrPt₃, FePt, FePt₃ and Fe₃Pt) lay about as far below.", "r²SCAN can give a metal moments that are too large, or that the real one lacks, and can choose the wrong order."], "caution": "Some of these results are doubtful; see the notes after them.", "values": {"formation_energy_eV_per_atom": -0.577, "energy_above_hull_meV_per_atom": 106, "cohesive_energy_eV_per_atom": 4.98, "band_gap_eV": 0.0, "states_at_fermi_level_per_eV_per_atom": 0.46, "unenhanced_sommerfeld_coefficient_mJ_per_K2_per_mol_of_atoms": 1.09, "density_g_per_cm3": 6.01, "volume_Å3_per_atom": 21.36, "magnetic_order": "antiferromagnetic", "kind_of_order_is_decided_in_this_method": true, "net_moment_μB_per_formula_unit": 0.0, "dimensions_of_bonding": 3, "is_polar": false, "nearest_neighbours_Å": {"Co–Si": 2.3, "La–Co": 2.89, "La–Si": 2.95}, "neighbours": {"La1": "5 Si (4 at 2.95 to 3.10 and 1 at 3.61 Å), 4 Co (2 at 3.17 and 2 at 3.24 Å) and 4 La (2 at 3.76 and 2 at 3.83 Å)", "La2": "4 Co (1 at 2.89 and 3 at 3.29 to 3.53 Å), 7 Si at 2.99 to 3.63 Å and 3 La (1 at 3.45, 1 at 3.76 and 1 at 3.83 Å)", "Co": "4 Si at 2.30 to 2.46 Å, 6 La at 2.89 to 3.53 Å and 1 Co at 3.17 Å", "Si1": "2 Co at 2.46 Å (126° apart) and 7 La at 2.95 to 3.61 Å", "Si2": "3 Co (1 at 2.30, 1 at 2.32 and 1 at 2.35 Å), 2 Si at 2.70 and 3.36 Å and 6 La at 2.99 to 3.63 Å"}, "lowest_mixture_of_other_formulas": [{"formula": "LaCoSi", "space_group": "P4/nmm", "share_of_atoms": 0.75, "formation_energy_eV_per_atom": -0.642, "structure_is_from": "the Materials Project"}, {"formula": "LaSi", "space_group": "Cmcm", "share_of_atoms": 0.25, "formation_energy_eV_per_atom": -0.809, "structure_is_from": "the Materials Project"}], "energy_above_that_mixture_meV_per_atom": 106}, "structure": {"cell": {"a": 4.129, "b": 14.243, "c": 6.072, "beta": 106.84}, "sites": [["La", "2e", 0.0988, 0.25, 0.2723], ["La", "4f", 0.4072, 0.1052, 0.8549], ["Co", "4f", 0.3328, 0.5963, 0.5383], ["Si", "2e", 0.7862, 0.25, 0.6522], ["Si", "4f", 0.1225, 0.04, 0.3389]], "relaxed_in": "r²SCAN", "before_relaxation": {"source": "a guess, made by putting other elements into another crystal's structure, and relaxing or resizing it with learned potentials", "space_group": "Cmcm", "cell": {"a": 4.064, "b": 11.54, "c": 14.303}, "sites": [["La", "4c", 0, 0.1506, 0.25], ["La", "8f", 0, 0.4332, 0.1009], ["Co", "8f", 0, 0.2679, 0.6074], ["Si", "4c", 0, 0.8432, 0.25], ["Si", "8f", 0, 0.1773, 0.0385]]}}, "notes_on_the_results": {"notes": ["The crystal's relaxation began in space group Cmcm with 16 atoms in the primitive cell, and didn't keep that symmetry.", "Another structure of this formula, one built by analogy with a form of Ho₃Co₂Si₃, in space group Cmcm, lies 8 meV per atom above the crystal.", "Against the structure on which the magnetic orders were first compared, the lowest one's relaxation strains the crystal by up to 2.7% and shifts atoms by up to 0.26 Å."]}, "run_times": {"relaxation_and_ground_state": ["The learned potential PET-OMat, first guess at the structure, which DFT may not use (16 atoms): 8 s on 4 vCPUs (AMD EPYC).", "r²SCAN single point, 3 runs (16 atoms): from 19 s (108 k-points, light settings) to 52 s (40 k-points, spin-polarised) on 4 vCPUs (Intel Xeon), summing to 96 s.", "r²SCAN single point, 24 runs: from 12 s (16 atoms, 180 k-points, spin-polarised, light settings) to 79 s (32 atoms, 90 k-points, spin-polarised, light settings) on 16 vCPUs, summing to 10 min.", "r²SCAN relaxation, 4 runs: from 18 s (16 atoms, 180 k-points, 6 steps) to 2.9 min (32 atoms, 72 k-points, spin-polarised, 13 steps) on 16 vCPUs (AMD EPYC), summing to 5.1 min.", "r²SCAN single point with band energies (32 atoms, 144 k-points, bands at 146 k-points, spin-polarised): 3.4 min on 16 vCPUs (AMD EPYC).", "Together these used 5.1 vCPU-hours."]}}